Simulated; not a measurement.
{"formula": "YRhAl", "space_group": "P-62m", "property": "orbital make-up of the electronic states", "method": {"name": "r²SCAN, with Löwdin's projections of the states", "program": "our DFT code", "known_error": "In our tests on 61 crystals, our DFT code and VASP agreed within 0.05 eV on a centre and 1 point on a share nine times in ten, but another choice of orbitals often changes a share by 10 to 60% of itself, and typically moves a centre by 0.1 eV, or by 0.3 for an early metal's d and 0.7 for a metal's p."}, "notes": ["Our DFT code projects the states on free atoms' orbitals, made orthogonal by Löwdin's method, and our own script averages over energy, so counts and shares are approximate.", "A shell's centre is the mean energy of the middle 80% of its filled states, over all its element's atoms, and its marks are the means around their 10% and 90% points. Its count includes its share of the bonds, so a formally empty shell has one too.", "Energies are from the Fermi level, and states are counted down to −12 eV, or −17 for Y 4d and Al 3p. A shell may have gaps between its marks, so its centre is a mean and needn't be a level. Weight in a distant band can pull a mark far out, and the centre too.", "Densities of states are of both spins, and are converged to about 5%, except beside narrow peaks and in dips. Those at the Fermi level are averaged over about 0.1 eV, so beside a steep edge they take in its tail.", "The rest of the states lies in shells that aren't named, such as most elements' outer s, or in no orbital, as between the atoms. Most metals' empty p shells aren't projected on, so their neighbours' counts and shares take in part of that weight.", "The d shell of Y is wide enough to take in part of the neighbours' states, so its weight in the filled states and at the Fermi level can be too high."], "caution": "The crystal's structure or ground state is in some doubt; see the notes after the results.", "values": {"filled_shells": {"Y 4d": {"electrons_per_atom": 2.0, "centre_eV": -2.47, "lower_mark_eV": -5.0, "upper_mark_eV": -0.3}, "Rh 4d": {"electrons_per_atom": 8.5, "centre_eV": -2.59, "lower_mark_eV": -3.8, "upper_mark_eV": -1.5}, "Al 3p": {"electrons_per_atom": 2.1, "centre_eV": -2.79, "lower_mark_eV": -5.5, "upper_mark_eV": -0.3}}, "states_at_the_fermi_level_per_eV_per_atom": 0.64, "mean_states_per_eV_per_atom_in_ranges_from_the_fermi_level": {"−1.5 to 0 eV": 0.52, "−0.3 to 0 eV": 0.72, "0 to 0.3 eV": 0.56, "0 to 1.5 eV": 0.55}, "shares_at_the_fermi_level_percent": {"Y 4d": 38, "Al 3p": 31, "Rh 4d": 21, "the rest": 10}, "states_at_the_fermi_level_per_eV_per_atom_of_its_element": {"Y 4d": 0.72, "Rh 4d": 0.41, "Al 3p": 0.59}}, "structure": {"cell": {"a": 7.07, "c": 3.966}, "sites": [["Y", "3f", 0.4156, 0, 0], ["Rh", "1a", 0, 0, 0], ["Rh", "2d", "1/3", "2/3", 0.5], ["Al", "3g", 0.7619, 0, 0.5]], "relaxed_in": "r²SCAN", "starting_structure": "a calculated one from the Alexandria database"}, "ground_state": {"method": "r²SCAN", "program": "our DFT code", "energy_above_hull_meV_per_atom": 37, "magnetic_order": "none"}, "notes_on_the_results": {"notes": ["Within 1.5 eV of the Fermi level the density of states, per eV and atom and averaged over about 0.1 eV, is highest (0.76) at +0.50 eV. Within 1.5 eV of the Fermi level it is lowest (0.28) at −0.75 eV.", "The remaining notes are on the crystal's structure and ground state.", "The crystal lies 37 meV per atom above another structure of this formula, one built by analogy with a form of HoRhAl, in space group Pnma."]}, "run_times": {"this_property": ["Our DFT code, r²SCAN single point with density of states (9 atoms, 324 k-points, 2,057-point k-mesh for the density of states): 18 s on 16 vCPUs (AMD EPYC)."]}}